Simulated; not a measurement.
{"formula": "MgZnS2", "space_group": "P-4m2", "property": "lattice thermal conductivity", "of": {"temperature_K": 600}, "method": {"name": "the phonons' Boltzmann equation with three-phonon, four-phonon and isotope scattering, and wave-like tunnelling between branches, on forces from r²SCAN", "program": "The DFT code, phono3py 4.13 and FourPhonon 1.3, with our own scripts for the force constants", "known_error": "In our test of r²SCAN near 300 K on 44 crystals that are bonded in three dimensions, it lay typically 13% above single crystals' measured values and 50% above polycrystals', and one in ten was off by a factor of 2."}, "notes": ["Mg and Zn are ordered here on sites with like surroundings, over which a real sample may mix them at random. The conductivity is the ordered model's. Scattering by disorder is left out, so the disordered alloy's may be several times lower, above all where it mixes unlike masses.", "The conductivity is a mean over directions, for the perfect lattice as it is at 0 K, whether or not that survives to this temperature.", "The force constants were fitted to the forces in 128 randomly displaced supercells, with Born charges found by perturbation theory with r²SCAN.", "The strongest bonds set the cubic forces' share, which says little of a loosely held atom.", "The carriers' medians are weighted by the heat that each mode carries, and that of the free path needn't be the product of the other two. These medians follow whichever modes still carry the heat, so more scattering can raise them.", "Branches are counted from the lowest at each wavevector.", "The phonons' mesh has 3,757 wavevectors, and a listed mode's share of the heat is that of all its equivalent wavevectors together. The modes nearest Γ also stand for the longer waves that the mesh misses, so their shares, and those of the lowest frequencies, depend on the mesh. The four-phonon rates are sampled at random, so the lifetime and share of a mode that is scattered mostly that way can be far off.", "Tunnelling between branches is in the conductivity, and is left out of the shares of the heat and of the medians.", "The grains' walls are taken to scatter every phonon. The values by axis within one grain have the bulk crystal's tunnelling.", "Wavevectors q are in the reciprocal axes of the conventional cell.", "The remaining notes are on the crystal's structure and ground state.", "The gap in r²SCAN is typically 20 to 30% too narrow, by our tests."], "structure": {"cell": {"a": 3.901, "c": 5.545}, "sites": [["Mg", "1a", 0, 0, 0], ["Zn", "1c", 0.5, 0.5, 0.5], ["S", "2g", 0, 0.5, 0.2626]], "relaxed_in": "r²SCAN", "starting_structure": "a calculated one from the Materials Project"}, "values": {"conductivity_W_per_m_K": 7.8, "conductivity_by_axis_W_per_m_K": {"a": 8.4, "b": 8.4, "c": 6.6}, "isotopically_pure_conductivity_W_per_m_K": 8.0, "conductivity_in_100_nm_grains_W_per_m_K": 4.9, "conductivity_by_axis_within_one_100_nm_grain_W_per_m_K": {"a": 5.6, "b": 5.6, "c": 3.5}, "frequency_below_which_heat_is_carried_in_100_nm_grains_cm-1": {"50%": 79, "90%": 154}, "percent_of_heat_by_the_lowest_three_branches_in_100_nm_grains": 72, "lattice_thermal_diffusivity_mm2_per_s": 4.1, "isochoric_heat_capacity_MJ_per_m3_K": 1.9, "heat_carriers": {"median_free_path_nm": 40, "median_speed_km_per_s": 2.9, "median_lifetime_ps": 12, "percent_of_heat_capacity_that_carries_half_the_heat": 1.3}, "frequency_below_which_heat_is_carried_cm-1": {"50%": 58, "90%": 139}, "percent_of_heat_by_frequency_cm-1": {"0 to 20": 12, "20 to 40": 22, "40 to 60": 18, "60 to 80": 15, "80 to 100": 11, "100 to 120": 7, "120 to 140": 5, "140 to 160": 4, "160 to 180": 2, "over 180": 4}, "percent_of_heat_by_branch": {"1": 29, "2": 31, "3": 21, "4": 9, "5": 7, "6": 1, "7 to 12": 2}, "modes_that_carry_the_most_heat": [{"branch": 3, "at": "q = (1/17, 0, 0)", "equivalent_wavevectors": 4, "frequency_cm-1": 30, "speed_km_per_s": 5.9, "lifetime_ps": 86, "percent_of_heat": 4.0}, {"branch": 1, "at": "q = (0, 0, 1/13)", "equivalent_wavevectors": 2, "frequency_cm-1": 16, "speed_km_per_s": 3.4, "lifetime_ps": 340, "percent_of_heat": 2.3}, {"branch": 2, "at": "q = (0, 0, 1/13)", "equivalent_wavevectors": 2, "frequency_cm-1": 16, "speed_km_per_s": 3.4, "lifetime_ps": 340, "percent_of_heat": 2.3}, {"branch": 2, "at": "q = (1/17, 0, 1/13)", "equivalent_wavevectors": 8, "frequency_cm-1": 19, "speed_km_per_s": 2.9, "lifetime_ps": 110, "percent_of_heat": 2.1}, {"branch": 3, "at": "q = (0, 0, 1/13)", "equivalent_wavevectors": 2, "frequency_cm-1": 26, "speed_km_per_s": 5.5, "lifetime_ps": 96, "percent_of_heat": 1.7}, {"branch": 2, "at": "q = (1/17, 0, 0)", "equivalent_wavevectors": 4, "frequency_cm-1": 19, "speed_km_per_s": 3.7, "lifetime_ps": 87, "percent_of_heat": 1.6}, {"branch": 3, "at": "q = (1/17, 1/17, 0)", "equivalent_wavevectors": 4, "frequency_cm-1": 38, "speed_km_per_s": 5.2, "lifetime_ps": 50, "percent_of_heat": 1.5}, {"branch": 3, "at": "q = (1/17, 1/17, 1/13)", "equivalent_wavevectors": 8, "frequency_cm-1": 48, "speed_km_per_s": 5.5, "lifetime_ps": 26, "percent_of_heat": 1.5}], "heat_capacity_weighted_anharmonic_linewidth_percent_of_frequency": 2.4, "cubic_forces_at_classical_thermal_displacements_percent_of_harmonic": 28, "four_phonon_percent_of_heat_carrying_phonons_scattering": 18, "tunnelling_percent_of_conductivity": 2}, "ground_state": {"method": "r²SCAN", "program": "dft", "energy_above_hull_meV_per_atom": 31, "magnetic_order": "none"}, "notes_on_the_results": {"notes": ["The conductivity would be 24% higher without four-phonon scattering, and 2% lower in the relaxation-time approximation.", "Our own correction for the longest sound waves, which phono3py's mesh samples poorly, gives 10% of the conductivity.", "Tunnelling isn't calculated again for the mean values without four-phonon scattering, with one isotope of each element and in grains, but is held at 0.15 W/(m K).", "By the fitted force constants, the lowest optical mode at Γ is 109 cm⁻¹, moving the atoms mostly perpendicular to c, with 35% of its kinetic energy on S, 35% on Zn and 31% on Mg; and the lowest mode of the waves that double the cell, at R, is 66 cm⁻¹, moving the atoms mostly perpendicular to c, with 74% of its kinetic energy on Zn and 26% on S.", "A separate calculation of its harmonic spectrum, by frozen waves, found no imaginary mode at its own wavevectors."]}, "run_times": {"this_property": ["Drawing of randomly displaced supercells: 1 s on 4 vCPUs (Intel Xeon).", "r²SCAN single point, 122 runs: from 4 s (16 atoms, 18 k-points) to 43 s (32 atoms, 3×3×3 k-mesh) on 4 vCPUs, summing to 29 min.", "r²SCAN single point, 10 runs: from 5 s (28 atoms, 18 k-points) to 16 s (32 atoms, 3×3×3 k-mesh) on 16 vCPUs, summing to 78 s.", "r²SCAN DFPT permittivity and Born charges with their ground state (4 atoms, 96 k-points, further k-points of its own for the field's response): 17 s on 4 vCPUs (Intel Xeon Platinum 8488C).", "phono3py and FourPhonon, phonon Boltzmann transport with three-phonon scattering and randomly sampled four-phonon processes, after a fit of force constants to given forces (4 atoms, 3,757 three-phonon q-points): 2.6 min on 16 vCPUs (AMD EPYC).", "Together these used 3.0 vCPU-hours."]}}